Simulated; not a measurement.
{"formula": "BaAg2Al5", "space_group": "Immm", "property": "plasma frequency and Fermi velocity", "method": {"name": "r²SCAN", "program": "The DFT code and BoltzTraP2 26.3.1", "known_error": "In our tests on 28 metals, its plasma frequencies missed the measured ones by 13% in the median and were mostly too high, most of all in the magnets Fe and FeSn, at 1.7 and 2.6 times the measured."}, "notes": ["BoltzTraP2 interpolated the bands from 200 irreducible k-points. The sums over the Fermi surface are at 300 K, without spin–orbit coupling. The plasma frequency is Drude's, unscreened. All electrons are taken to have one mean free path λ, which isn't calculated. Correlations that make electrons heavier are left out."], "structure": {"cell": {"a": 4.277, "b": 7.499, "c": 10.325}, "sites": [["Ba", "2a", 0, 0, 0], ["Ag", "4j", 0.5, 0, 0.2566], ["Al", "2d", 0.5, 0, 0.5], ["Al", "8l", 0, 0.1827, 0.3566]], "relaxed_in": "r²SCAN", "starting_structure": "a calculated one from the Alexandria database"}, "values": {"plasma_frequency_eV": 4.95, "rms_fermi_velocity_1e5_m_per_s": 8.2, "resistivity_times_mean_free_path_1e-16_ohm_m2": 17.2, "lowest_plasma_frequency_eV": 4.1, "highest_plasma_frequency_eV": 5.97, "resistivity_times_mean_free_path_along_best_axis_1e-16_ohm_m2": 12.3, "resistivity_times_mean_free_path_along_worst_axis_1e-16_ohm_m2": 24.9}, "ground_state": {"method": "r²SCAN", "program": "dft", "energy_above_hull_meV_per_atom": 20, "magnetic_order": "none"}, "notes_on_the_results": {"notes": ["The plasma frequency is 5.97 eV along a, 4.59 along c and 4.10 along b, with a root mean square of 4.95. On their own k-mesh, these sums have 0.29 states per eV and atom at the Fermi level.", "The resistivity times λ is 12.3 × 10⁻¹⁶ Ω m² along a, 19.1 along c and 24.9 along b, with a harmonic mean of 17.2."]}, "run_times": {"this_property": ["r²SCAN single point with band energies (8 atoms, 288 k-points, bands at 98 k-points): 15 s on 4 vCPUs (AMD EPYC).", "r²SCAN single point with band energies, 2 runs (8 atoms, 288 k-points): 13 s (bands at 200 k-points) and 14 s (bands at 320 k-points) on 16 vCPUs (AMD EPYC).", "BoltzTraP2, band interpolation and Boltzmann transport, 2 runs (8 atoms, 4 bands): 9 s (200 irreducible k-points) and 10 s (98 irreducible k-points) on 4 vCPUs (AMD EPYC).", "Together these used 9.5 vCPU-minutes."]}}